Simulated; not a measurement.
{"formula": "C26H22Cl2IrN6", "space_group": "P-1", "property": "relaxed structure and formation energy", "method": {"name": "r²SCAN+rVV10", "program": "dft", "known_error": "On molecular and organic crystals with hydrogen in our tests, none with a Hubbard U, it put 14 formation energies 0.1 eV per atom below their measured enthalpies, and made volumes 5% too small, on average. Its competing phases and elements may have used any of our builds. Put on one zero, their energies agreed within 0.13 meV per atom in nine of ten, but about one magnetic run in fifty ended in another state."}, "notes": ["The values with spin–orbit coupling rest on a further run, with no atom moved and the spins started along c. All the others leave it out.", "In our tests the cohesive energies of 22 transition metals missed by 0.4 eV per atom on average, and a compound carries its elements' errors in proportion.", "The formation energy leaves out zero-point energy, which matters with so much hydrogen, and in our tests those of compounds rich in N–H bonds lay 0.06 to 0.19 eV per atom below their measured enthalpies.", "The cohesive energy is relative to free atoms, and not to free molecules.", "An organic compound can lie far above the hull and still keep, since its bonds change only over high barriers.", "The groups are judged by their atoms' distances, and leave out bonds to metals.", "A label such as C1 counts that element's sites, in the structure's order.", "The formation energy is relative to fcc Ir, graphite, N₂ molecules, H₂ molecules and Cl₂ molecules.", "Our list of phases has no other structure of this formula, so none was compared.", "Its gap is called direct or indirect in the zone of the magnetic cell, which is twice as large as the crystal's primitive cell and folds its bands.", "r²SCAN+rVV10 can choose the wrong magnetic order, or give one to a crystal that really has none."], "caution": "Some of these results are doubtful; see the notes after them.", "values": {"formation_energy_eV_per_atom": -0.016, "energy_above_hull_meV_per_atom": 247, "cohesive_energy_eV_per_atom": 5.12, "band_gap_eV": 0.49, "gap_is_direct": false, "least_direct_gap_eV": 0.53, "density_g_per_cm3": 1.89, "volume_Å3_per_atom": 10.52, "magnetic_order": "antiferromagnetic", "kind_of_order_is_decided_in_this_method": true, "net_moment_μB_per_formula_unit": 0.0, "formation_energy_with_spin_orbit_eV_per_atom": -0.016, "band_gap_with_spin_orbit_eV": 0.5, "covalent_groups_of_non_metals_per_formula_unit": {"C13H11N3": 2}, "dimensions_of_bonding": 0, "is_polar": false, "nearest_neighbours_Å": {"N–H": 1.02, "C–H": 1.08, "N–N": 1.3, "C–N": 1.31, "C–C": 1.38, "Ir–N": 2.0, "Ir–Cl": 2.35}, "neighbours": {"Ir": "4 N (2 at 2.00 and 2 at 2.01 Å) and 2 Cl at 2.35 Å [IrN₄Cl₂ octahedron, angles 75 to 105°]", "C1": "2 N at 1.31 and 1.36 Å and 1 C at 1.46 Å", "C2, C4, C5, C6, C7, C8, C10, C11, C12 and C13": "1 H at 1.08 Å and 2 C at 1.38 to 1.40 Å (C–C–C 119 to 121°)", "C3": "3 C (2 at 1.40 and 1 at 1.46 Å)", "C9": "2 C at 1.40 Å and 1 N at 1.40 Å", "N1": "1 N at 1.30 Å and 1 C at 1.36 Å (N–N–C 111°)", "N2": "1 N at 1.30 Å, 1 C at 1.40 Å (N–N–C 115°) and 1 Ir at 2.01 Å", "N3": "1 H at 1.02 Å, 1 C at 1.31 Å and 1 Ir at 2.00 Å (C–N–Ir 115°)", "H1, H2, H3, H4, H6, H7, H8, H9, H10 and H11": "1 C at 1.08 Å", "H5": "1 N at 1.02 Å, facing 1 Cl at 2.45 Å (N–H···Cl 162°)", "Cl": "1 Ir at 2.35 Å"}, "lowest_mixture_of_other_formulas": [{"formula": "C", "share_of_atoms": 0.447}, {"formula": "NH3", "space_group": "P2_13", "share_of_atoms": 0.281, "formation_energy_eV_per_atom": -0.365, "structure_is_from": "the Materials Project"}, {"formula": "NH4Cl", "space_group": "P-43m", "share_of_atoms": 0.21, "formation_energy_eV_per_atom": -0.706, "structure_is_from": "the Materials Project"}, {"formula": "CH4", "space_group": "I-43m", "share_of_atoms": 0.044, "formation_energy_eV_per_atom": -0.258, "structure_is_from": "the Materials Project"}, {"formula": "Ir", "share_of_atoms": 0.018}], "energy_above_that_mixture_meV_per_atom": 247}, "measured": ["Measured at 298 K: a = 6.066 Å, b = 10.529 Å, c = 11.154 Å, α = 68.63°, β = 79.84° and γ = 73.32° (Pramanik et al., Inorganic chemistry, 2016; COD 4346815). The relaxed volume is 5.3% smaller. In the measured cell, the relaxed fractional coordinates put every atom but H within 0.19 Å of its measured place, and every H within 0.36 Å. A measured place of H is often rough, above all where it was found with X-rays, which hardly see H and put it too near the atom that it is bonded to.", "Measured: volume 11.11 Å³/atom (298 K, diffraction)."], "structure": {"cell": {"a": 6.078, "b": 10.412, "c": 10.894, "alpha": 67.32, "beta": 79.95, "gamma": 70.83}, "sites": [["Ir", "1a", 0, 0, 0], ["C", "2i", 0.0479, 0.1593, 0.1482], ["C", "2i", 0.0643, 0.2541, 0.3222], ["C", "2i", 0.1059, 0.2619, 0.1893], ["C", "2i", 0.1267, 0.3472, 0.3632], ["C", "2i", 0.2059, 0.3676, 0.0977], ["C", "2i", 0.2186, 0.2374, 0.7323], ["C", "2i", 0.2296, 0.4506, 0.2718], ["C", "2i", 0.2668, 0.4614, 0.1389], ["C", "2i", 0.2654, 0.0965, 0.7327], ["C", "2i", 0.3593, 0.3232, 0.6533], ["C", "2i", 0.4091, 0.8705, 0.4243], ["C", "2i", 0.4505, 0.043, 0.6527], ["C", "2i", 0.453, 0.7306, 0.4242], ["N", "2i", 0.0978, 0.9168, 0.7688], ["N", "2i", 0.1251, 0.0089, 0.8147], ["N", "2i", 0.1324, 0.1321, 0.0384], ["H", "2i", -0.0121, 0.1719, 0.3929], ["H", "2i", 0.07, 0.2787, 0.7915], ["H", "2i", 0.098, 0.338, 0.4669], ["H", "2i", 0.2327, 0.3786, -0.0064], ["H", "2i", 0.269, 0.1702, 0.9877], ["H", "2i", 0.2786, 0.5242, 0.3029], ["H", "2i", 0.2649, 0.9133, 0.4851], ["H", "2i", 0.3219, 0.4323, 0.6537], ["H", "2i", 0.3394, 0.5453, 0.0673], ["H", "2i", 0.3411, 0.6641, 0.4844], ["H", "2i", 0.4844, 0.9334, 0.6549], ["Cl", "2i", 0.3354, 0.8063, 0.0785]], "relaxed_in": "r²SCAN+rVV10", "before_relaxation": {"source": "a measured one from the Crystallography Open Database", "space_group": "P-1", "cell": {"a": 6.066, "b": 10.529, "c": 11.154, "alpha": 68.63, "beta": 79.84, "gamma": 73.32}, "sites": [["Ir", "1a", 0, 0, 0], ["C", "2i", 0.0532, 0.1546, 0.1482], ["C", "2i", 0.0749, 0.248, 0.3193], ["C", "2i", 0.1107, 0.2571, 0.1913], ["C", "2i", 0.1344, 0.3416, 0.3604], ["C", "2i", 0.2068, 0.3623, 0.1053], ["C", "2i", 0.2197, 0.2386, 0.7376], ["C", "2i", 0.2321, 0.445, 0.2734], ["C", "2i", 0.2663, 0.457, 0.1465], ["C", "2i", 0.2667, 0.1018, 0.7378], ["C", "2i", 0.3586, 0.3257, 0.6603], ["C", "2i", 0.4109, 0.8594, 0.4138], ["C", "2i", 0.4506, 0.053, 0.6613], ["C", "2i", 0.456, 0.7238, 0.4135], ["N", "2i", 0.0944, 0.9219, 0.7717], ["N", "2i", 0.1243, 0.0119, 0.8189], ["N", "2i", 0.1373, 0.1305, 0.0406], ["H", "2i", 0.0095, 0.1777, 0.379], ["H", "2i", 0.0951, 0.2716, 0.7892], ["H", "2i", 0.1083, 0.3345, 0.4471], ["H", "2i", 0.2324, 0.3704, 0.0184], ["H", "2i", 0.2437, 0.1677, 0.9907], ["H", "2i", 0.275, 0.507, 0.3012], ["H", "2i", 0.2856, 0.8921, 0.4652], ["H", "2i", 0.3259, 0.4182, 0.6586], ["H", "2i", 0.3295, 0.5285, 0.0872], ["H", "2i", 0.3601, 0.6658, 0.4636], ["H", "2i", 0.481, 0.9616, 0.6604], ["Cl", "2i", 0.3242, 0.8143, 0.0715]]}}, "notes_on_the_results": {"notes": ["DFT reaches this structure both by itself and after a learned potential has taken the relaxation's first steps. No distortion of lower symmetry was looked for, except any that an order of spins or orbitals brings, so the crystal may be unstable against one.", "The hull is built from a list of measured and predicted phases of these elements, in the same method. Most of those were relaxed by a learned potential and then loosely by DFT, which in a few left the potential's cell as it was. Unlike the crystal, the competing phases and elements weren't searched for opposed orders of spins that no one atom holds, which could lower some of them.", "Its volume ends 5% smaller than in the measured structure from which it began. The calculation leaves out thermal and zero-point expansion.", "The strongest bonds, judged by their lengths, form separate IrC₂₆N₆H₂₂Cl₂ groups, and the shortest contact between those is H–H at 2.05 Å. Between atoms other than H it is C–Cl at 3.32 Å.", "Each spin is spread over several atoms or lies between them. The spin density's absolute value adds up to 1.67 μB per formula unit, and the moments within atomic spheres, without their signs, to 0.62. The state that counts as parallel spins has a net moment of 1.00 μB per formula unit, though part of that state's own spin density is opposed, so that its absolute value adds up to 1.67.", "In r²SCAN+rVV10, a gap as narrow as this crystal's is often half the real one, or less."]}, "run_times": {"relaxation_and_ground_state": ["The learned potential PET-MAD, first guess at the structure, which DFT may not use (57 atoms): 38 s on 4 vCPUs (AMD EPYC).", "r²SCAN+rVV10 single point, 6 runs (57 atoms): from 6 s (24 k-points, light settings) to 73 s (96 k-points, spin-polarised) on 16 vCPUs (Intel Xeon), summing to 3.1 min.", "r²SCAN+rVV10 relaxation, 7 runs (57 atoms): from 28 s (45 k-points, spin-polarised, 2 steps) to 91 s (36 k-points, spin-polarised, 12 steps) on 16 vCPUs (Intel Xeon), summing to 6.5 min.", "r²SCAN+rVV10 single point, 27 runs (spin-polarised, light settings): from 23 s (57 atoms, 12 k-points) to 5.0 min (114 atoms, 6 k-points) on 4 vCPUs (Intel Xeon), summing to 41 min.", "r²SCAN+rVV10 single point, 8 runs (spin-polarised): from 55 s to 10 min (both of those: 114 atoms, 36 k-points) on 16 vCPUs (Intel Xeon), summing to 25 min.", "r²SCAN+rVV10 relaxation, 3 runs (spin-polarised): from 81 s (57 atoms, 45 k-points, 12 steps) to 97 s (57 atoms, 72 k-points, 2 steps) on 16 vCPUs (Intel Xeon), summing to 4.6 min.", "r²SCAN+rVV10 single point with band energies, 3 runs (114 atoms, spin-polarised): from 1.7 min (12 k-points, bands at 12 k-points) to 5.0 min (36 k-points, bands at 99 k-points) on 16 vCPUs (Intel Xeon), summing to 10 min.", "r²SCAN+rVV10+SOC single point with band energies (114 atoms, 12 k-points, bands at 12 k-points): 34 min on 16 vCPUs (Intel Xeon).", "Together these used 25 vCPU-hours."]}}